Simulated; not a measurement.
{"formula": "Rb2PdBr6", "space_group": "Fm-3m", "property": "Seebeck coefficient against doping and temperature", "of": {"carriers": "holes"}, "method": {"name": "Boltzmann equation at a constant relaxation time, on HSE06's bands with spin–orbit coupling", "program": "The DFT code and BoltzTraP2 26.3.1", "known_error": "In our tests on 16 doped crystals with gaps under 1 eV in r²SCAN, it missed 66 measured coefficients by 20 μV/K in the median, and nine in ten by under 70. Our tests had bands that were fitted to HSE06's levels at fewer k-points."}, "notes": ["Each mass is that of one parabolic band with as many holes and the same conductivity or Seebeck coefficient. Those are of the holes alone, and count the undoped crystal's own among them.", "While one sign of carrier conducts, the coefficient depends on how the relaxation time changes with energy, and not on its length. The second set of values has scattering in proportion to the density of states, which in doped crystals missed measurements by more, nearly always falling short, and sometimes had the wrong sign.", "Doping only moves the Fermi level in the static crystal's bands, which is crude at 10²¹ per cm³. Phonon drag and polarons are left out, and whether the crystal can be so doped or so heated isn't calculated."], "caution": "Some of these results are doubtful; see the notes after them.", "structure": {"cell": {"a": 10.308}, "sites": [["Rb", "8c", 0.25, 0.25, 0.25], ["Pd", "4a", 0, 0, 0], ["Br", "24e", 0.241, 0, 0]], "relaxed_in": "r²SCAN+rVV10", "starting_structure": "a calculated one from the Materials Project"}, "values": {"net_doping_per_cm3": [1e+18, 1e+19, 1e+20, 1e+21], "seebeck_coefficient_microvolt_per_K": {"300 K": [626, 429, 244, 105], "600 K": [744, 546, 350, 171], "900 K": [697, 597, 401, 209]}, "seebeck_coefficient_with_scattering_by_density_of_states_microvolt_per_K": {"300 K": [540, 343, 158, 47], "600 K": [654, 456, 263, 103], "900 K": [242, 517, 328, 149]}, "conductivity_over_relaxation_time_1e18_per_ohm_m_s": {"300 K": [0.02, 0.2, 2.0, 17], "600 K": [0.017, 0.17, 1.7, 15], "900 K": [0.016, 0.14, 1.4, 13]}, "undoped_seebeck_coefficient_microvolt_per_K": {"600 K": -582, "900 K": -412}, "undoped_seebeck_coefficient_with_scattering_by_density_of_states_microvolt_per_K": {"600 K": -989, "900 K": -679}, "undoped_conductivity_over_relaxation_time_1e18_per_ohm_m_s": {"600 K": 9e-05, "900 K": 0.0085}, "undoped_carriers_of_each_sign_per_cm3": {"600 K": 1200000000000000.0, "900 K": 1.3e+17}, "fermi_level_below_the_valence_band_top_eV": {"300 K": [-0.12, -0.06, 0.01, 0.11], "600 K": [-0.31, -0.19, -0.06, 0.08], "900 K": [-0.52, -0.34, -0.16, 0.03]}, "conductivity_mass_in_electron_masses": {"300 K": [1.4, 1.4, 1.4, 1.6], "600 K": [1.7, 1.7, 1.7, 1.8], "900 K": [2.0, 2.0, 2.0, 2.1]}, "seebeck_mass_in_electron_masses": {"300 K": [2.8, 2.8, 3.0, 3.8], "600 K": [3.5, 3.5, 3.5, 3.7], "900 K": [3.5, 3.5, 3.5, 3.5]}, "highest_power_factor_over_relaxation_time_1e10_W_per_m_K2_s": {"300 K": 19, "600 K": 45, "900 K": 59}, "doping_at_that_power_factor_per_cm3": {"300 K": 8e+20, "600 K": 1e+21, "900 K": 1e+21}, "seebeck_coefficient_at_that_power_factor_microvolt_per_K": {"300 K": 115, "600 K": 171, "900 K": 209}, "gap_of_these_bands_eV": 1.22}, "ground_state": {"method": "r²SCAN+rVV10", "program": "dft", "energy_above_hull_meV_per_atom": 0, "magnetic_order": "none"}, "notes_on_the_results": {"notes": ["HSE06's levels were calculated at every k-point. A rough fit to them, from r²SCAN's bands, served only to choose the first of those k-points.", "The bands have a gap of 1.22 eV, against a gap of 0.52 eV in r²SCAN with spin–orbit coupling.", "Within 0.3 eV of their top, the valence bands have maxima at Γ (one valley, shared by 2 bands) and at Γ (one valley, shared by 2 bands, 0.13 eV lower).", "The sums count the calculated bands' states within 1.2 eV of the band edges, with BoltzTraP2's limit on the Fermi function's argument (fd._FD_XMAX) set to 60. For the second set, our script finds the mean squared velocity at each energy in bins of 0.005 meV, on up to eight randomly shifted k-meshes.", "BoltzTraP2 interpolated the bands from 61 k-points that symmetry leaves distinct, and misses further points near the edges by about 2 meV. As a check, the sums were repeated with those further points in the interpolation, with other random shifts. That changes the given tables of Seebeck coefficients and conductivities by 2% or less, with a coefficient's size taken as at least 86 μV/K and at most 500.", "The undoped crystal's own electrons and holes change the coefficient by 10 μV/K or more up to 10¹⁸ per cm³ at 900 K, and the second set's often at heavier doping and lower temperature too. Those values hang on the gap, and on giving electrons and holes the same relaxation time.", "The undoped values hang on the gap, and the coefficient above all on the assumption that electrons and holes have the same relaxation time. At 600 K they hold only for a perfect crystal, since a real one's defects can outnumber so few carriers. At 300 K so few carriers cross the gap that they aren't given.", "The highest power factor is sought among the dopings of 10¹⁷ to 10²¹ per cm³ that give the coefficient the carriers' own sign, and leave the Fermi level within 0.5 eV of the gap. At 600 and 900 K it is still rising at one of those limits.", "The remaining notes are on the crystal's structure and ground state.", "In our tests on compounds of Rh, Ir, Pd, Pt or Au with oxygen or a halogen, so narrow a gap in r²SCAN+rVV10 was typically 45 to 65% narrower than HSE06's, which may itself be too wide."]}, "run_times": {"this_property": ["r²SCAN single point, 2 runs (9 atoms): 6 s (4×4×4 k-mesh) and 6 s (5×5×5 k-mesh) on 4 vCPUs (AMD EPYC).", "r²SCAN single point with band energies, 2 runs (9 atoms, 5×5×5 k-mesh): 7 s (bands at 6 k-points) and 11 s (bands at 33 k-points) on 4 vCPUs (AMD EPYC).", "r²SCAN+SOC single point with band energies, 3 runs (9 atoms, 4×4×4 k-mesh): from 9 s (bands at 10 k-points) to 17 s (bands at 57 k-points) on 16 vCPUs (AMD EPYC), summing to 40 s.", "r²SCAN+SOC single point with band energies (9 atoms, 4×4×4 k-mesh, bands at 3 k-points): 11 s on 4 vCPUs (AMD EPYC).", "Gaussian-process model of a hybrid's correction to the bands, 4 runs: 1 to 2 s each on 4 vCPUs (AMD EPYC), summing to 7 s.", "HSE06+SOC single point with band energies, 3 runs (9 atoms, 16 k-points, light settings): from 56 s (bands at 12 k-points) to 1.8 min (bands at 20 k-points) on 16 vCPUs (AMD EPYC), summing to 4.3 min.", "HSE06+SOC single point with band energies, 2 runs (9 atoms, 16 k-points, light settings): 90 s (bands at 5 k-points) and 14 min (bands at 88 k-points) on 16 vCPUs (Intel Xeon).", "BoltzTraP2, band interpolation and Boltzmann transport, 2 runs (9 atoms, 11 bands): 19 s (93 irreducible k-points) and 26 s (61 irreducible k-points) on 4 vCPUs (Intel Xeon).", "BoltzTraP2, band interpolation and search for valleys (9 atoms, 11 bands, 61 irreducible k-points): 4 s on 4 vCPUs (Intel Xeon).", "Together these used 5.7 vCPU-hours."]}}